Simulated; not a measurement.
{"formula": "Cs3MoSe3", "space_group": "C2/m", "property": "relaxed structure and formation energy", "method": {"name": "r²SCAN+rVV10", "program": "dft"}, "notes": ["A learned potential took the relaxation's first steps, and DFT finished it. No distortion of lower symmetry was looked for, except any that an order of spins or orbitals brings, so the crystal may be unstable against one.", "The hull is built from a list of measured and predicted phases of these elements, in the same method. Most of those were relaxed by a learned potential and then loosely by DFT, which in a few left the potential's cell as it was.", "In our tests the cohesive energies of 22 transition metals missed by 0.4 eV per atom on average, and a compound carries its elements' errors in proportion.", "A label such as Cs1 counts that element's sites, in the structure's order.", "The formation energy is relative to bcc Cs, bcc Mo and trigonal Se.", "Our list of phases has no other structure of this formula, so none was compared."], "caution": "Some of these results are doubtful; see the notes after them.", "structure": {"cell": {"a": 9.761, "b": 14.016, "c": 8.814, "beta": 117.09}, "sites": [["Cs", "4e", 0.25, 0.25, 0], ["Cs", "4h", 0, 0.1646, 0.5], ["Cs", "4i", 0.2719, 0, 0.3205], ["Mo", "4i", 0.4015, 0, 0.8663], ["Se", "4i", 0.156, 0, 0.8772], ["Se", "8j", 0.0854, 0.3578, 0.2856]], "relaxed_in": "r²SCAN+rVV10", "before_relaxation": {"source": "a guess, made by putting other elements into another crystal's structure, and relaxing or resizing it with learned potentials", "space_group": "C2/m", "cell": {"a": 9.795, "b": 14.147, "c": 8.887, "beta": 117.26}, "sites": [["Cs", "4e", 0.25, 0.25, 0], ["Cs", "4h", 0, 0.1655, 0.5], ["Cs", "4i", 0.2753, 0, 0.3204], ["Mo", "4i", 0.402, 0, 0.8685], ["Se", "4i", 0.154, 0, 0.8756], ["Se", "8j", 0.0856, 0.3587, 0.2845]]}}, "values": {"formation_energy_eV_per_atom": -1.124, "energy_above_hull_meV_per_atom": 18, "cohesive_energy_eV_per_atom": 3.47, "band_gap_eV": 1.03, "gap_is_direct": false, "least_direct_gap_eV": 1.15, "density_g_per_cm3": 4.53, "volume_Å3_per_atom": 38.34, "magnetic_order": "none", "dimensions_of_bonding": 3, "is_polar": false, "nearest_neighbours_Å": {"Mo–Mo": 2.26, "Mo–Se": 2.44, "Cs–Se": 3.44}, "neighbours": {"Cs1": "6 Se (2 at 3.44, 2 at 3.66 and 2 at 3.86 Å)", "Cs2": "6 Se (2 at 3.61, 2 at 3.62 and 2 at 3.75 Å)", "Cs3": "6 Se at 3.54 to 3.78 Å", "Mo": "1 Mo at 2.26 Å and 3 Se at 2.44 Å [MoSe₃, with angles of 109 and 110°]", "Se1": "1 Mo at 2.44 Å and 6 Cs at 3.54 to 3.75 Å", "Se2": "1 Mo at 2.44 Å and 6 Cs at 3.44 to 3.86 Å"}, "lowest_mixture_of_other_formulas": [{"formula": "Cs3MoSe4", "space_group": "Pnma", "share_of_atoms": 0.457, "formation_energy_eV_per_atom": -1.133, "structure_is_by_analogy": true}, {"formula": "Cs2Se", "space_group": "Pnma", "share_of_atoms": 0.343, "formation_energy_eV_per_atom": -1.319, "structure_is_from": "the Materials Project"}, {"formula": "CsMo3Se3", "space_group": "P6_3/m", "share_of_atoms": 0.2, "formation_energy_eV_per_atom": -0.861, "structure_is_from": "the Materials Project"}], "energy_above_that_mixture_meV_per_atom": 18}, "notes_on_the_results": {"notes": ["The relaxed crystal is itself among the listed phases, one built by analogy with a form of K₃GeSe₃.", "No moments survive from a start with parallel spins.", "The band gap is indirect, from the zone-boundary point k = (0, 0, 0.5) to a point near k = (0.75, 0, −0.28). The least direct gap lies at a point near k = (0.32, 0, 0.12). Here k is in the reciprocal axes of the conventional cell.", "At its size, the gap in r²SCAN+rVV10 is typically 20 to 40% too narrow, by our tests, and can be under half the real one."], "on_the_method": {"known_error": "On compounds with a large volume per atom in our tests, it missed measured formation enthalpies by 0.06 eV per atom and volumes by 1.7% on average. Its competing phases and elements may have used any of our builds. Put on one zero, their energies agreed within 0.13 meV per atom in nine of ten, but about one magnetic run in fifty ended in another state."}}, "run_times": {"relaxation_and_ground_state": ["The learned potential PET-MAD, first guess at the structure, which DFT may not use (14 atoms): 12 s on 4 vCPUs (AMD EPYC).", "r²SCAN+rVV10 single point (14 atoms, 3×3×3 k-mesh, spin-polarised): 10 s on 16 vCPUs (Intel Xeon).", "r²SCAN+rVV10 relaxation, 2 runs (14 atoms): 14 s (3×3×3 k-mesh, 7 steps) and 18 s (84 k-points, 2 steps) on 16 vCPUs (Intel Xeon).", "r²SCAN+rVV10 single point with band energies, 3 runs (14 atoms, 3×3×3 k-mesh): from 13 s (bands at 60 k-points) to 18 s (bands at 35 k-points) on 16 vCPUs (Intel Xeon), summing to 48 s.", "Together these used 25 vCPU-minutes."]}}